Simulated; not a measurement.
{"material": "Pt(001) on C(001) (diamond structure)", "family": "metal films on covalent crystals", "design": {"metal": "Pt(001)", "substrate": "diamond(001)"}, "interface": "Pt(001) on C(001) (diamond structure)", "metal_structure": "fcc", "model": "A clean film on a clean face, at 0 K. It is strained to a common cell with at least six of its atoms to a layer, and never to a smaller one or a multiple of that, even where the two lattices match, so it usually meets the face at many different sites. The work of adhesion is the work to part them, or twice the metal's surface energy if that is less. The contact angle follows from it by the Young–Dupré equation.", "method": "r²SCAN+rVV10 with PAW at 450 eV, in the DFT code. The learned potential PET-MAD searched for the face's reconstruction and the film's placing, and DFT relaxed the lowest that it found, with the ceramic's lower half held and the film's outer layers rigid. There is no dipole correction. Each material's crystal and surface energy, and an insulator's band edges, were calculated once beforehand, and aren't among this design's timed runs.", "check_against_measurements": {"summary": "This method failed its check. The work of adhesion was compared with published wetting, mostly read at second hand. Nearly all is of liquid drops, whose works were divided by 0.78, the median ratio of the liquids' measured tensions to the calculated surface energies. On 27 pairs, changes were 0.65 J/m² off, where 0.45 was allowed and predicting none gives 0.61, and the values were 0.7 J/m² too high on average, perhaps because the measured faces were oxidised. Changes of metal on one crystal were 0.44 off, against 0.70, and changes of crystal 0.92, against 0.36. The angle was not scored, and the height and the barrier are unchecked. Only six of the listed crystals were compared, and no film of Sb, Bi or a compound.", "properties": {}}, "caution": "Some of these results are doubtful; see the notes after them.", "work_of_adhesion_J_per_m2": 3.83, "work_to_part_J_per_m2": 3.83, "work_to_part_before_sides_relax_J_per_m2": 5.76, "work_to_part_by_PET_MAD_J_per_m2": 2.85, "given_back_as_sides_relax_J_per_m2": {"film": 0.7, "ceramic": 1.22}, "contact_angle_degrees": 58, "metal_surface_energy_J_per_m2": 2.5, "ceramic_surface_energy_mean_of_both_faces_J_per_m2": 5.57, "first_layer_above_highest_ceramic_atom_angstrom": 1.87, "first_layer_to_nearest_ceramic_atom": {"Pt–C": {"least_angstrom": 2.01, "mean_angstrom": 2.07, "film_atoms": 8, "film_atoms_near_the_least": 8, "near_means_within_angstrom": 0.35}}, "in_the_top_angstrom_of_a_cell_of_the_bare_face": "4 C", "area_angstrom2": 63.3, "film_principal_strains": [0.0133, 0.0133], "angle_as_laid_between_film_shortest_in_plane_bond_and_face_shortest_repeat_degrees": 26.6, "k_mesh": [5, 2, 1], "electron_barrier_with_HSE06_edges_eV": 4.54, "ceramic_HSE06_gap_on_its_mesh_eV": 5.34, "barrier_range_over_the_middle_atoms_eV": 0.38, "barrier_definition": "The bulk's HSE06 conduction edge, lined up on the electrostatic potential at the slab's middle atoms, less the slab's r²SCAN+rVV10 Fermi level. The range is the span of those atoms' line-ups. That span is between single sites of a thin, relaxed slab, and isn't the mean's error. In 173 test designs the innermost atoms alone moved the mean by at most about 0.25 eV.", "bulk_HSE06_and_r2SCAN_edges_seconds_on_16_CPUs": 7, "structure_relaxed_by_PET_MAD": {"cell_angstrom": [[5.032, 2.516, 0.0], [-5.032, 10.064, 0.0], [0.0, 0.0, 26.845]], "elements": ["C", "C", "C", "C", "C", "C", "C", "C", "C", "C", "C", "C", "C", "C", "C", "C", "C", "C", "C", "C", "C", "C", "C", "C", "C", "C", "C", "C", "C", "C", "C", "C", "C", "C", "C", "C", "C", "C", "C", "C", "C", "C", "C", "C", "C", "C", "C", "C", "C", "C", "C", "C", "C", "C", "C", "C", "C", "C", "C", "C", "C", "C", "C", "C", "C", "C", "C", "C", "C", "C", "C", "C", "C", "C", "C", "C", "C", "C", "C", "C", "C", "C", "C", "C", "C", "C", "C", "C", "C", "C", "C", "C", "C", "C", "C", "C", "C", "C", "C", "C", "Pt", "Pt", "Pt", "Pt", "Pt", "Pt", "Pt", "Pt", "Pt", "Pt", "Pt", "Pt", "Pt", "Pt", "Pt", "Pt", "Pt", "Pt", "Pt", "Pt", "Pt", "Pt", "Pt", "Pt", "Pt", "Pt", "Pt", "Pt", "Pt", "Pt", "Pt", "Pt"], "positions_angstrom": [[0.687, 1.26, 5.5], [0.687, 3.776, 5.5], [0.687, 6.292, 5.5], [0.687, 8.807, 5.5], [-4.344, 8.807, 5.5], [-0.688, 11.323, 5.5], [4.344, 3.776, 5.5], [-0.688, 3.776, 5.5], [-0.688, 6.292, 5.5], [-0.688, 8.808, 5.5], [-3.866, 10.065, 6.179], [1.165, 2.517, 6.179], [1.165, 5.033, 6.179], [1.165, 7.549, 6.179], [1.165, 10.065, 6.179], [-1.166, 10.065, 6.179], [3.866, 2.518, 6.179], [-1.166, 2.518, 6.179], [-1.166, 5.034, 6.179], [-1.166, 7.549, 6.179], [-0.0, 0.001, 7.237], [-0.0, 2.517, 7.237], [-0.0, 5.033, 7.237], [-0.0, 7.549, 7.237], [-0.0, 10.065, 7.237], [-2.516, 10.065, 6.983], [2.516, 2.517, 6.983], [2.516, 5.033, 6.983], [-2.516, 5.033, 6.983], [-2.516, 7.549, 6.983], [2.516, 1.259, 7.928], [2.516, 3.775, 7.928], [2.516, 6.291, 7.928], [-2.516, 6.291, 7.928], [-2.516, 8.806, 7.928], [-0.0, 1.259, 8.072], [-0.0, 3.775, 8.072], [-0.0, 6.291, 8.072], [-0.0, 8.807, 8.072], [-0.0, 11.323, 8.072], [1.258, 1.258, 8.896], [1.258, 3.774, 8.896], [1.258, 6.29, 8.896], [1.258, 8.806, 8.896], [-3.774, 8.806, 8.896], [-1.258, 11.322, 8.896], [3.774, 3.774, 8.896], [-1.258, 3.774, 8.896], [-1.258, 6.29, 8.896], [-1.258, 8.806, 8.896], [-3.751, 10.062, 9.787], [1.28, 2.518, 9.785], [1.278, 5.031, 9.784], [1.28, 7.549, 9.786], [-3.75, 7.547, 9.783], [-1.281, 10.062, 9.785], [3.75, 2.518, 9.786], [-1.283, 2.516, 9.782], [-1.282, 5.031, 9.786], [-1.28, 7.549, 9.784], [-0.001, 0.0, 10.62], [-0.002, 2.522, 10.618], [-0.001, 5.033, 10.624], [-0.001, 7.547, 10.623], [0.0, 10.058, 10.618], [-2.513, 10.062, 10.736], [2.511, 2.518, 10.736], [2.511, 5.028, 10.727], [-2.517, 5.032, 10.733], [-2.513, 7.551, 10.727], [2.515, 1.258, 11.659], [2.507, 3.78, 11.668], [2.508, 6.273, 11.651], [-2.51, 6.307, 11.651], [-2.508, 8.799, 11.667], [0.001, 11.309, 11.458], [-0.002, 1.272, 11.459], [-0.006, 3.779, 11.475], [-0.001, 6.291, 11.474], [0.003, 8.801, 11.474], [1.171, 1.266, 12.469], [1.147, 3.782, 12.496], [1.162, 6.279, 12.473], [1.184, 8.808, 12.456], [-3.858, 8.797, 12.467], [-1.175, 11.314, 12.468], [3.855, 3.782, 12.469], [-1.188, 3.772, 12.458], [-1.166, 6.302, 12.473], [-1.15, 8.798, 12.496], [-4.282, 10.063, 13.189], [0.801, 2.515, 13.282], [0.738, 5.035, 13.314], [0.904, 7.545, 13.255], [0.8, 10.058, 13.264], [-0.807, 10.064, 13.281], [4.279, 2.515, 13.19], [-0.806, 2.52, 13.266], [-0.907, 5.034, 13.255], [-0.743, 7.544, 13.316], [1.246, 10.04, 15.244], [2.507, 7.549, 14.878], [3.77, 5.05, 15.247], [0.011, 12.579, 15.15], [3.607, 12.694, 15.275], [3.85, 9.99, 15.312], [6.196, 7.629, 15.309], [1.41, 14.99, 15.282], [1.272, 13.186, 17.4], [2.493, 10.711, 17.499], [3.755, 8.152, 17.299], [5.023, 5.728, 17.482], [-1.317, 11.997, 17.384], [-0.023, 9.399, 17.487], [1.223, 6.962, 17.291], [2.509, 4.413, 17.502], [0.615, 11.332, 19.382], [1.873, 8.816, 19.382], [3.131, 6.301, 19.382], [-0.643, 13.848, 19.382], [3.131, 12.59, 19.382], [4.389, 10.074, 19.382], [5.647, 7.559, 19.382], [1.873, 15.106, 19.382], [1.244, 13.22, 21.345], [2.502, 10.704, 21.345], [3.76, 8.188, 21.345], [5.018, 5.672, 21.345], [-1.272, 11.962, 21.345], [-0.014, 9.446, 21.345], [1.244, 6.93, 21.345], [2.502, 4.414, 21.345]]}, "structure_relaxed_by_DFT": {"cell_angstrom": [[5.032, 2.516, 0.0], [-5.032, 10.064, 0.0], [0.0, 0.0, 26.845]], "elements": ["C", "C", "C", "C", "C", "C", "C", "C", "C", "C", "C", "C", "C", "C", "C", "C", "C", "C", "C", "C", "C", "C", "C", "C", "C", "C", "C", "C", "C", "C", "C", "C", "C", "C", "C", "C", "C", "C", "C", "C", "C", "C", "C", "C", "C", "C", "C", "C", "C", "C", "C", "C", "C", "C", "C", "C", "C", "C", "C", "C", "C", "C", "C", "C", "C", "C", "C", "C", "C", "C", "C", "C", "C", "C", "C", "C", "C", "C", "C", "C", "C", "C", "C", "C", "C", "C", "C", "C", "C", "C", "C", "C", "C", "C", "C", "C", "C", "C", "C", "C", "Pt", "Pt", "Pt", "Pt", "Pt", "Pt", "Pt", "Pt", "Pt", "Pt", "Pt", "Pt", "Pt", "Pt", "Pt", "Pt", "Pt", "Pt", "Pt", "Pt", "Pt", "Pt", "Pt", "Pt", "Pt", "Pt", "Pt", "Pt", "Pt", "Pt", "Pt", "Pt"], "positions_angstrom": [[0.687, 1.26, 5.5], [0.687, 3.776, 5.5], [0.687, 6.292, 5.5], [0.687, 8.807, 5.5], [-4.344, 8.807, 5.5], [-0.688, 11.323, 5.5], [4.344, 3.776, 5.5], [-0.688, 3.776, 5.5], [-0.688, 6.292, 5.5], [-0.688, 8.808, 5.5], [-3.866, 10.065, 6.179], [1.165, 2.517, 6.179], [1.165, 5.033, 6.179], [1.165, 7.549, 6.179], [1.165, 10.065, 6.179], [-1.166, 10.065, 6.179], [3.866, 2.518, 6.179], [-1.166, 2.518, 6.179], [-1.166, 5.034, 6.179], [-1.166, 7.549, 6.179], [-0.0, 0.001, 7.237], [-0.0, 2.517, 7.237], [-0.0, 5.033, 7.237], [-0.0, 7.549, 7.237], [-0.0, 10.065, 7.237], [-2.516, 10.065, 6.983], [2.516, 2.517, 6.983], [2.516, 5.033, 6.983], [-2.516, 5.033, 6.983], [-2.516, 7.549, 6.983], [2.516, 1.259, 7.928], [2.516, 3.775, 7.928], [2.516, 6.291, 7.928], [-2.516, 6.291, 7.928], [-2.516, 8.806, 7.928], [-0.0, 1.259, 8.072], [-0.0, 3.775, 8.072], [-0.0, 6.291, 8.072], [-0.0, 8.807, 8.072], [-0.0, 11.323, 8.072], [1.258, 1.258, 8.896], [1.258, 3.774, 8.896], [1.258, 6.29, 8.896], [1.258, 8.806, 8.896], [-3.774, 8.806, 8.896], [-1.258, 11.322, 8.896], [3.774, 3.774, 8.896], [-1.258, 3.774, 8.896], [-1.258, 6.29, 8.896], [-1.258, 8.806, 8.896], [-3.749, 10.062, 9.786], [1.281, 2.519, 9.784], [1.279, 5.031, 9.784], [1.282, 7.549, 9.786], [-3.748, 7.547, 9.782], [-1.281, 10.061, 9.784], [3.749, 2.518, 9.786], [-1.284, 2.517, 9.782], [-1.282, 5.031, 9.786], [-1.279, 7.549, 9.784], [-0.0, 0.0, 10.617], [-0.002, 2.524, 10.615], [-0.001, 5.034, 10.623], [0.001, 7.547, 10.623], [0.002, 10.056, 10.615], [-2.512, 10.061, 10.739], [2.511, 2.519, 10.739], [2.511, 5.029, 10.729], [-2.516, 5.032, 10.735], [-2.511, 7.552, 10.73], [2.515, 1.258, 11.664], [2.506, 3.782, 11.673], [2.508, 6.272, 11.654], [-2.508, 6.308, 11.654], [-2.506, 8.799, 11.673], [0.001, 11.308, 11.454], [-0.001, 1.273, 11.454], [-0.006, 3.781, 11.474], [-0.0, 6.29, 11.473], [0.006, 8.8, 11.474], [1.175, 1.268, 12.466], [1.153, 3.785, 12.498], [1.17, 6.277, 12.472], [1.195, 8.81, 12.459], [-3.853, 8.797, 12.468], [-1.176, 11.313, 12.465], [3.852, 3.784, 12.466], [-1.195, 3.771, 12.458], [-1.17, 6.304, 12.473], [-1.153, 8.796, 12.498], [-4.285, 10.066, 13.185], [0.804, 2.516, 13.276], [0.738, 5.037, 13.313], [0.918, 7.546, 13.257], [0.8, 10.062, 13.256], [-0.805, 10.065, 13.276], [4.282, 2.515, 13.185], [-0.801, 2.519, 13.256], [-0.918, 5.035, 13.257], [-0.739, 7.544, 13.314], [1.247, 10.11, 15.214], [2.515, 7.55, 14.862], [3.779, 4.986, 15.213], [-0.004, 12.585, 15.124], [3.576, 12.688, 15.235], [3.869, 9.997, 15.295], [6.187, 7.622, 15.295], [1.454, 14.992, 15.236], [1.283, 13.176, 17.374], [2.498, 10.719, 17.477], [3.782, 8.14, 17.281], [5.036, 5.733, 17.437], [-1.309, 11.991, 17.37], [-0.02, 9.376, 17.44], [1.237, 6.97, 17.277], [2.519, 4.388, 17.477], [0.618, 11.33, 19.321], [1.876, 8.814, 19.321], [3.134, 6.298, 19.321], [-0.64, 13.845, 19.321], [3.134, 12.587, 19.321], [4.392, 10.072, 19.321], [5.65, 7.556, 19.321], [1.876, 15.103, 19.321], [1.247, 13.216, 21.284], [2.505, 10.701, 21.284], [3.763, 8.185, 21.284], [5.021, 5.669, 21.284], [-1.269, 11.958, 21.284], [-0.011, 9.443, 21.284], [1.247, 6.927, 21.284], [2.505, 4.411, 21.284]]}, "notes_on_the_results": {"warnings": ["The first layer's atoms have moved sideways against one another by 0.8 Å in rms, so that layer has turned or rearranged under the rest of the film, and the results are for that structure. In PET-MAD this placing takes 2.85 J/m² to part, against a median of 2.79 for all 16.", "Relaxed from where they part, the two sides would give 4.29 J/m². The work to part is less, since a side lies lower when it's relaxed as it was first made."]}, "run_times": ["search of a film's placings with PET-MAD (132 atoms): 82 s on 16 vCPUs (AMD EPYC).", "r²SCAN+rVV10 relaxation of a slab, 5 runs (32 to 132 atoms): 46 to 391 s each on 16 vCPUs (AMD EPYC, Intel Xeon).", "r²SCAN+rVV10 levels of a slab (132 atoms): 42 s on 16 vCPUs (AMD EPYC)."]}